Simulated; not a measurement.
{"material": "amorphous Ge₄₈Se₃₂Te₂₀", "family": "selector and phase-change alloys", "design": {"base": "Ge", "second": "Te", "second_percent": 20, "third": "Se", "third_percent": 32, "fourth": null, "fourth_percent": 0}, "nominal_atomic_percent": {"Ge": 48.0, "Se": 32.0, "Te": 20.0}, "method": "One cell of this glass, which learned potentials quenched from the melt and DFT then relaxed. One cell's values scatter about the glass's. The melts were cooled under a load, which was chosen to bring six trial glasses near their measured densities. So fast a quench leaves more disorder than a real glass has, and the composition may really crystallise or unmix. VASP then calculated the cells in r²SCAN+rVV10 at one k-point, without spin. A cell counts as relaxed if no force is over 0.15 eV/Å. A learned potential proposes how the ions follow a strain or a field, and directions in which it slides are pinned. That can leave one cell's modulus a fifth too high. The moduli are Voigt's averages, an upper bound. Neighbours are counted within 0.4 Å of the sum of their covalent radii but not across four-membered rings, and their means are over the atoms. The mean bond length averages each kind of bond's median. The formation energy is from the elements' crystals and molecules, whose runs had their own cutoff and k-meshes, with no correction. The electrons' responses are plain r²SCAN's. The spectrum is of independent electrons on a finer mesh, with the empty bands raised by HSE06's shift. Tauc's line is fitted where α is 100,000 to 400,000 per cm. The index is at 1550 nm, from that spectrum alone. The index leaves out the defects' absorption, below the Tauc gap or under 0.25 eV in r²SCAN. A nearly gapless cell's index can be a fifth from the others'.", "check_against_measurements": {"summary": "Against measurements on chalcogenide films and glasses, this method's mean error, and its root-mean-square error in a change, were: density 3% low and 4% (32 cases, and 1 with no value); Young's modulus 14% low and 20% (32 cases); index 7% high and 11% (18 cases); dielectric constant κ 4% high and 24% (8 cases, and 2 with no value); Tauc gap 22% low and 29% (27 cases). Over amorphous materials of all sorts, they were 1% high and 2% for 50 bond lengths, and 1% high and 13% for 53 coordination numbers. Between like materials the Tauc gap did no better than predicting no change. There were too few cases to judge dielectric constant κ. No formation energy or thermal conductivity was compared.", "properties": {"density": {"bar": "met", "least_change_taken_as_resolved": "10%"}, "Young's modulus": {"bar": "missed, with an error in a change of 20%, against a bar of 13% and 44% for predicting no change", "least_change_taken_as_resolved": "22%"}, "refractive index": {"bar": "missed, with an error in a change of 11%, against a bar of 3.5% and 22% for predicting no change", "least_change_taken_as_resolved": "13%"}, "mean bond length": {"bar": "missed, with an error in a change of 2.7% among films, against a bar of 2% and 22% for predicting no change", "least_change_taken_as_resolved": "4%"}, "mean coordination number": {"bar": "missed, with an error in a change of 13% (15% among films), against a bar of 10% and 69% for predicting no change", "least_change_taken_as_resolved": "17%"}}, "failed": {"Tauc gap, between like materials": "an error in a change of 29%, against a bar of 9% and 24% for predicting no change"}}, "atoms_in_the_cell": {"Ge": 48, "Se": 32, "Te": 20}, "density_g_per_cm3": 5.15, "youngs_modulus_gpa": 32.042, "mean_coordination": 3.0, "mean_bond_length_angstrom": 2.596, "formation_energy_ev_per_atom": -0.064, "refractive_index": 3.996, "tauc_gap_ev": 0.624, "bulk_modulus_gpa": 23.221, "shear_modulus_gpa": 12.615, "hse06_gap_between_levels_at_gamma_ev": 0.541, "failures": ["It gave no response to a field. Its gap in r²SCAN is under 0.25 eV, which is too narrow for a finite field."], "structure_from_the_learned_potential": {"cubic_cell_side_angstrom": 14.051, "positions_angstrom": {"Ge": [[12.733, 8.546, 12.271], [10.981, 1.494, 7.008], [11.94, 4.631, 5.735], [1.739, 5.477, 11.043], [8.51, 10.234, 4.164], [3.022, 6.438, 5.33], [5.7, 5.81, 3.239], [0.429, 6.568, 0.761], [10.325, 4.184, 11.857], [8.251, 6.192, 9.98], [4.743, 9.934, 13.987], [11.628, 4.532, 0.975], [6.286, 3.053, 12.091], [6.814, 7.012, 1.164], [8.821, 9.583, 10.339], [2.821, 3.814, 13.961], [10.801, 7.0, 0.907], [11.981, 8.349, 4.185], [5.892, 11.996, 11.395], [8.321, 10.39, 0.237], [7.668, 13.203, 9.917], [12.198, 11.134, 12.454], [1.769, 13.318, 2.535], [1.22, 10.725, 9.936], [3.187, 7.645, 11.29], [9.504, 4.345, 4.717], [6.166, 12.895, 3.153], [7.09, 9.826, 6.798], [12.173, 0.484, 3.62], [9.315, 2.399, 10.278], [4.255, 12.376, 8.5], [2.919, 5.308, 7.582], [3.708, 9.181, 3.083], [1.874, 10.256, 6.468], [12.89, 12.867, 0.182], [2.953, 13.127, 4.777], [5.467, 3.46, 9.78], [5.141, 10.015, 8.443], [0.737, 1.135, 10.968], [2.748, 7.182, 1.644], [10.547, 8.394, 7.243], [7.768, 3.242, 1.656], [0.339, 2.988, 7.682], [9.685, 13.485, 3.288], [12.121, 11.432, 8.368], [0.978, 2.156, 0.701], [3.924, 1.636, 8.995], [12.712, 2.504, 13.872]], "Se": [[9.249, 1.861, 5.474], [9.871, 11.17, 2.122], [12.702, 2.285, 11.484], [10.235, 0.488, 9.069], [5.333, 7.111, 5.286], [13.252, 12.312, 10.588], [0.233, 4.094, 5.511], [11.212, 9.222, 9.427], [9.472, 8.097, 13.384], [3.06, 8.848, 8.197], [7.816, 1.206, 11.787], [8.023, 12.647, 4.923], [5.657, 9.631, 10.793], [6.819, 3.778, 3.918], [12.85, 8.424, 0.852], [11.684, 3.598, 7.959], [2.51, 3.211, 11.497], [1.115, 9.246, 12.02], [6.249, 9.301, 1.932], [2.713, 10.49, 1.288], [0.777, 5.429, 8.774], [10.291, 3.296, 2.556], [12.693, 0.121, 6.131], [0.84, 1.572, 3.0], [12.349, 7.03, 6.397], [11.318, 0.594, 0.428], [13.529, 5.074, 2.375], [5.992, 12.139, 13.771], [8.444, 11.162, 8.411], [10.657, 5.951, 10.237], [10.785, 10.161, 5.6], [13.927, 9.719, 7.961]], "Te": [[1.22, 13.874, 13.468], [7.791, 3.739, 8.55], [4.735, 0.872, 4.165], [4.951, 2.196, 0.125], [7.918, 0.51, 1.635], [3.378, 2.926, 6.687], [4.413, 6.526, 13.637], [13.627, 5.52, 12.542], [2.07, 13.214, 7.332], [3.49, 12.894, 10.944], [9.619, 11.72, 12.048], [4.831, 5.985, 9.309], [4.51, 11.041, 5.017], [9.648, 7.185, 3.242], [6.018, 0.159, 7.905], [13.347, 12.109, 2.734], [7.802, 5.08, 12.663], [8.231, 7.328, 7.118], [3.151, 4.858, 3.104], [1.315, 8.25, 4.535]]}}, "structure_relaxed_by_dft": {"cubic_cell_side_angstrom": 14.03, "positions_angstrom": {"Ge": [[12.74, 8.299, 12.156], [11.042, 1.529, 7.019], [11.988, 4.677, 5.568], [1.822, 5.513, 10.963], [8.65, 10.338, 4.075], [3.036, 6.528, 5.31], [5.734, 5.908, 3.269], [0.487, 6.366, 0.626], [10.484, 4.242, 11.718], [8.123, 6.183, 9.892], [4.681, 9.937, 13.95], [11.578, 4.424, 0.847], [6.285, 3.047, 12.051], [6.815, 6.895, 1.075], [8.724, 9.541, 10.247], [2.707, 3.714, 13.732], [10.762, 6.922, 0.81], [12.064, 8.348, 4.14], [6.029, 11.989, 11.412], [8.29, 10.308, 0.273], [7.732, 13.215, 9.853], [11.955, 10.862, 12.665], [1.658, 13.255, 2.625], [1.263, 10.684, 9.988], [3.225, 7.687, 11.365], [9.477, 4.644, 4.6], [6.192, 12.802, 3.195], [7.029, 9.812, 6.702], [12.327, 0.637, 3.643], [9.353, 2.443, 10.212], [4.313, 12.39, 8.547], [2.93, 5.354, 7.53], [3.707, 9.196, 3.116], [1.865, 10.338, 6.507], [12.674, 12.615, 0.436], [2.903, 13.142, 4.832], [5.402, 3.459, 9.757], [5.17, 10.006, 8.461], [0.349, 0.338, 11.022], [2.784, 7.155, 1.585], [10.559, 8.476, 7.161], [7.633, 3.374, 1.727], [0.35, 3.087, 7.731], [9.631, 0.075, 3.837], [12.119, 11.483, 8.329], [0.99, 1.963, 0.584], [3.836, 1.633, 8.988], [12.643, 2.258, 13.843]], "Se": [[9.204, 1.898, 5.568], [9.762, 11.226, 1.958], [12.555, 1.916, 11.475], [10.268, 0.476, 9.015], [5.319, 7.276, 5.264], [13.061, 12.071, 10.742], [0.306, 4.125, 5.506], [11.191, 9.313, 9.34], [9.387, 8.121, 13.322], [3.003, 8.928, 8.287], [7.846, 1.214, 11.723], [8.023, 12.577, 5.028], [5.82, 9.614, 10.798], [6.827, 3.906, 4.057], [12.853, 8.259, 0.734], [11.647, 3.713, 7.844], [2.481, 3.22, 11.268], [1.106, 9.157, 12.042], [6.34, 9.244, 1.806], [2.825, 10.666, 1.387], [0.801, 5.579, 8.709], [10.188, 3.358, 2.548], [12.8, 0.216, 6.156], [0.919, 1.62, 2.967], [12.379, 7.089, 6.373], [11.212, 0.487, 0.632], [13.46, 4.964, 2.266], [6.111, 12.065, 13.81], [8.384, 11.144, 8.347], [10.573, 6.062, 10.107], [10.911, 10.242, 5.506], [13.925, 9.74, 8.02]], "Te": [[1.067, 13.501, 13.586], [7.742, 3.744, 8.491], [4.753, 0.828, 4.124], [4.875, 2.123, 0.029], [7.869, 0.677, 1.883], [3.328, 2.958, 6.659], [4.481, 6.354, 13.599], [13.562, 5.448, 12.316], [2.042, 13.195, 7.466], [3.655, 12.985, 11.039], [9.472, 11.639, 12.03], [4.844, 6.028, 9.253], [4.482, 11.048, 5.048], [9.669, 7.205, 3.189], [6.052, 0.206, 7.884], [13.219, 12.088, 3.054], [7.93, 5.009, 12.578], [8.281, 7.339, 7.05], [3.22, 4.888, 3.159], [1.348, 8.316, 4.432]]}}, "run_times": ["melt and quench on a learned NEP in LAMMPS, and an anneal on PET-MAD-S 1.6, 6 runs (100 atoms): 723 to 1,436 s each on 4 vCPUs (AMD EPYC, Intel Xeon).", "r²SCAN+rVV10 relaxation in VASP, 6 runs (100 atoms): 403 to 737 s each on 16 vCPUs (AMD EPYC, Intel Xeon).", "r²SCAN response to a field in VASP, 3 runs (100 atoms): 1,287 to 2,384 s each on 16 vCPUs (AMD EPYC, Intel Xeon).", "r²SCAN+rVV10 force constants in VASP, 3 runs (100 atoms): 403 to 696 s each on 16 vCPUs (AMD EPYC).", "r²SCAN+rVV10 elastic constants in VASP, 6 runs (100 atoms): 512 to 1,371 s each on 16 vCPUs (AMD EPYC, Intel Xeon).", "HSE06 levels in VASP, 4 runs (100 atoms): 160 to 201 s each on 16 vCPUs (AMD EPYC, Intel Xeon).", "r²SCAN optical spectrum in VASP, 4 runs (100 atoms): 349 to 595 s each on 16 vCPUs (AMD EPYC, Intel Xeon).", "r²SCAN response to a field in VASP, with no result: 128 s on 16 vCPUs (Intel Xeon)."]}